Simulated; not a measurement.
{"formula": "Li4Tb3TmSe8", "space_group": "R-3m", "property": "effective masses", "method": {"name": "r²SCAN without spin–orbit coupling or phonons, as the bare bands' conductivity masses, averaged over each edge's carriers at 300 K", "program": "Our DFT code and BoltzTraP2 26.3.1", "known_error": "We have no test with 4f electrons in the core, and in our tests against HSE06 with spin–orbit coupling, r²SCAN's mean masses were 8% off for the electrons of 12 semiconductors and 13% off for the holes of nine, which were mostly too light."}, "notes": ["A carrier's mass is the harmonic mean over directions.", "The distance to the next band is the least at one k-point, among the states within 0.1 eV of the edge.", "Real 4f levels, which are left out, can lie within the gap, and then take the place of a band edge.", "The calculated cell is nearly 4 copies of a smaller one. That folds the bands, so the next band can be the same one, brought from another wavevector.", "The remaining notes are on the crystal's structure and ground state.", "Tb and Tm are calculated as trivalent, with their 4f electrons held in the core, so those moments and levels are left out. Their PAW files are pslibrary's, regenerated with an added f projector that was set by agreement with VASP.", "Tm's empty 4f level may really lie below the conduction band, and narrow the gap.", "The gap in r²SCAN is typically 20 to 30% too narrow, by our tests."], "values": {"electron_mass_mₑ": 0.5, "electron_masses_by_direction_mₑ": {"in the ab plane": 0.47, "along c": 0.6}, "electron_density_of_states_mass_mₑ": 0.79, "effective_density_of_conduction_states_at_300_K_per_cm3": 1.8e+19, "distance_to_the_next_conduction_band_eV": 0.02, "hole_mass_mₑ": 0.77, "hole_masses_by_direction_mₑ": {"in the ab plane": 1.9, "along c": 0.35}, "hole_density_of_states_mass_mₑ": 2.1, "effective_density_of_valence_states_at_300_K_per_cm3": 7.8e+19, "distance_to_the_next_valence_band_eV": 0.02}, "structure": {"cell": {"a": 8.113, "c": 19.462}, "sites": [["Li", "3a", 0, 0, 0], ["Li", "9e", 0.5, 0, 0], ["Tb", "9d", 0.5, 0, 0.5], ["Tm", "3b", 0, 0, 0.5], ["Se", "6c", 0, 0, 0.251], ["Se", "18h", 0.1646, 0.8354, 0.5836]], "relaxed_in": "r²SCAN", "starting_structure": "a calculated one from the Alexandria database"}, "ground_state": {"method": "r²SCAN", "program": "our DFT code", "energy_above_hull_meV_per_atom": 1, "magnetic_order_without_4f_moments": "none"}, "run_times": {"this_property": ["Our DFT code, r²SCAN single point with band energies, 2 runs (16 atoms, 3×3×3 k-mesh): 10 s (bands at 1 k-point) and 15 s (bands at 19 k-points) on 4 vCPUs (Intel Xeon).", "Our DFT code, r²SCAN single point with band energies, 5 runs (16 atoms, 3×3×3 k-mesh): from 15 s (bands at 248 k-points) to 32 s (bands at 320 k-points) on 16 vCPUs, summing to 2.1 min.", "BoltzTraP2, band interpolation and Boltzmann transport (16 atoms, 6 bands, 607 irreducible k-points): 12 s on 4 vCPUs (AMD EPYC).", "Together these used 37 vCPU-minutes."]}}